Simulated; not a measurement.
{"formula": "Ac4Rh3", "space_group": "C2/m", "property": "optical response and colour of a metal", "method": {"name": "r²SCAN", "program": "dft", "known_error": "In our tests on 21 metals, its reflectance near 633 nm missed the measured one by 4 percentage points in the median, but by 19 to 28 in copper, TiN and AuAl₂, and in an earlier test by 38 in VN."}, "notes": ["The spectrum is that of independent particles, without local fields or spin–orbit coupling. The free electrons' damping isn't calculated, but taken as 0.1 eV. The transitions between bands are smeared by 0.1 eV, and their lifetimes, which would smooth peaks and dips, are left out.", "A reflectance is a flat surface's at normal incidence, and the colour is that of its mirror reflection in daylight. They and ε are means over polarisations. The film is free-standing and has that mean ε, and the sunlight is AM1.5G. The sphere is far smaller than the wavelength, and a value for a range is a mean over photon energy. The dip is the lowest clear local minimum from 390 to 750 nm, and its place is only rough.", "The lowest plasmon is taken as the first energy at which ε₁ rises through zero with an ε₂ under 2, or under 5 if that zero is sharp. The strongest peak of energy loss can lie far higher. Over 8 eV ε₁ often grazes zero, so the plasmon can be many eV wide, and another zero could have counted. Its energy hasn't been tested against measurement."], "structure": {"cell": {"a": 15.157, "b": 4.452, "c": 7.505, "beta": 119.49}, "sites": [["Ac", "4i", 0.134, 0, 0.7998], ["Ac", "4i", 0.3755, 0, 0.7071], ["Rh", "2a", 0, 0, 0], ["Rh", "4i", 0.2396, 0, 0.24]], "relaxed_in": "r²SCAN", "starting_structure": "a calculated one from the Alexandria database"}, "values": {"unscreened_plasma_energy_of_free_electrons_eV": 3.28, "least_unscreened_plasma_energy_over_polarisations_eV": 2.93, "polarisation_of_plasmon_and_onset": "in the direction in which the crystal conducts best", "lowest_plasmon_eV": 11.27, "interband_onset_eV": null, "reflectance_percent": {"450 nm": 50, "550 nm": 49, "633 nm": 48, "650 nm": 48}, "permittivity_at_633_nm": {"ε1": 6.2, "ε2": 19}, "dip_in_reflectance": {"wavelength_nm": 690, "reflectance_percent": 48}, "interband_ε2": {"0.5 eV": 27, "0.75 eV": 20, "1 eV": 20, "1.25 eV": 22, "1.5 eV": 21, "2 eV": 19, "3 eV": 16, "5 eV": 4.5}, "colour_CIELAB": {"L*": 75, "a*": 0, "b*": -1, "C*": 1}, "sunlight_absorbed_by_an_opaque_piece_percent": 49, "daylight_through_a_10_nm_film_percent": 24, "width_of_hyperbolic_range_eV": 0.0, "absorption_of_a_small_sphere_in_water_um2_per_um3": {"400 to 700 nm": 13, "700 to 1350 nm": 5.7}, "mean_interband_ε2_from_800_to_2500_nm": 21}, "ground_state": {"method": "r²SCAN", "program": "dft", "energy_above_hull_meV_per_atom": 7, "magnetic_order": "none"}, "notes_on_the_results": {"notes": ["The free electrons' plasma energy is 3.28 eV (3.5 along b, 3.3 at 11° from c and 2.9 at 19° from a). The plasmon is given for light polarised in the direction in which the crystal conducts best. That polarisation's ε₁ first rises through zero at 0.85 eV, but with an ε₂ of 22 that is too damped to count as a plasmon. The lowest zero that is sharp, or has little loss, is the plasmon at 11.27 eV.", "Up to 8 eV, the mean ε₂ of the transitions between bands has a local peak of 5.2 at 7.2 eV. For light polarised in the direction in which the crystal conducts best, the ε₂ of the transitions between bands is already over 1 at 0.3 eV, the lowest energy that is looked at, so no onset is given. A clear window, in which it stays under 1 just above the plasmon, is looked for only where the plasmon lies under 5 eV.", "At 633 nm, depending on the polarisation, the reflectance runs from 45 to 52%, a contrast of 7 points.", "The absorption of a small sphere of it in water has no strong, clear peak between 0.5 and 5 eV, but rises to 121 μm² per μm³ by 5 eV. The sphere's plasmon needs ε₁ near −3.5 and a small ε₂.", "From 2.38 eV to 3.39 eV, ε₁ is negative for one polarisation and positive for another, and that is the widest of several such stretches. But to count as hyperbolic it has to be larger in size than ε₂ in both, and no such range is 0.05 eV wide. Within that stretch it comes nearest at 2.79 eV, where ε is −4.4 + 18i perpendicular to the bc plane and 4.1 + 17i along c.", "The remaining notes are on the crystal's structure and ground state.", "An estimate puts this formula's other structure higher. It rests on a stored DFT result in the DFT code's r²SCAN+rVV10, shifted by a fit to the scale of the DFT code's r²SCAN. Only the shift depends on a structure that a learned potential relaxed."]}, "run_times": {"this_property": ["r²SCAN single point with independent-particle optics (7 atoms, 288 k-points, 123 empty bands, k·p interpolation between the k-points): 27 min on 16 vCPUs (Intel Xeon)."]}}